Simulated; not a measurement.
{"formula": "K2In2SnSe6", "space_group": "C2/m", "property": "orbital make-up of the electronic states", "method": {"name": "r²SCAN+rVV10, with Löwdin's projections of the states", "program": "our DFT code", "known_error": "In our tests on 61 crystals, our DFT code and VASP agreed within 0.05 eV on a centre and 1 point on a share nine times in ten, but another choice of orbitals often changes a share by 10 to 60% of itself, and typically moves a centre by 0.1 eV, or by 0.3 for an early metal's d and 0.7 for a metal's p."}, "notes": ["Our DFT code projects the states on free atoms' orbitals, made orthogonal by Löwdin's method, and our own script averages over energy, so counts and shares are approximate.", "A shell's centre is the mean energy of the middle 80% of its filled states, over all its element's atoms, and its marks are the means around their 10% and 90% points. Its count includes its share of the bonds, so a formally empty shell has one too.", "Energies are from the valence-band top, and states are counted down to −17 eV. A shell may have gaps between its marks, so its centre is a mean and needn't be a level. Weight in a distant band can pull a mark far out, and the centre too.", "The shares of the highest filled and the lowest empty state are means over any states that are degenerate with them. Those within 0.3 eV can differ, since a flatter band nearby can outweigh that state.", "The rest of the states lies in shells that aren't named, such as most elements' outer s, or in no orbital, as between the atoms. Most metals' empty p shells aren't projected on, so their neighbours' counts and shares take in part of that weight.", "These states are calculated without spin–orbit coupling, which would split In 5p, Se 4p and Sn 5p.", "The remaining notes are on the crystal's structure and ground state.", "The gap in r²SCAN+rVV10 is typically 20 to 30% too narrow, by our tests."], "structure": {"cell": {"a": 6.838, "b": 11.856, "c": 8.133, "beta": 106.77}, "sites": [["K", "4g", 0, 0.1679, 0], ["In", "4h", 0, 0.3306, 0.5], ["Sn", "2c", 0, 0, 0.5], ["Se", "4i", 0.2609, 0, 0.3058], ["Se", "8j", 0.2327, 0.1631, 0.6984]], "relaxed_in": "r²SCAN+rVV10", "starting_structure": "a calculated one from the Alexandria database"}, "values": {"filled_shells": {"K 3p": {"electrons_per_atom": 6.0, "centre_eV": -13.49, "lower_mark_eV": -13.6, "upper_mark_eV": -13.2}, "In 5s": {"electrons_per_atom": 1.0, "centre_eV": -5.38, "lower_mark_eV": -11.3, "upper_mark_eV": -4.1}, "In 5p": {"electrons_per_atom": 1.6, "centre_eV": null, "lower_mark_eV": null, "upper_mark_eV": -1.3}, "Sn 5s": {"electrons_per_atom": 1.2, "centre_eV": -7.22, "lower_mark_eV": -12.8, "upper_mark_eV": -6.0}, "Sn 5p": {"electrons_per_atom": 2.0, "centre_eV": null, "lower_mark_eV": null, "upper_mark_eV": -1.8}, "Se 4p": {"electrons_per_atom": 4.7, "centre_eV": -1.72, "lower_mark_eV": -4.5, "upper_mark_eV": -0.4}}, "shares_within_0.3_eV_of_the_valence_band_top_percent": {"Se 4p": 97, "In 5p": 1, "the rest": 2}, "shares_within_0.3_eV_of_the_conduction_band_bottom_percent": {"Se 4p": 52, "Sn 5s": 29, "In 5s": 8, "In 5p": 1, "the rest": 9}, "shares_of_the_highest_filled_state_percent": {"Se 4p": 98, "the rest": 2}, "shares_of_the_lowest_empty_state_percent": {"Se 4p": 48, "Sn 5s": 22, "In 5s": 18, "the rest": 11}}, "ground_state": {"method": "r²SCAN+rVV10", "program": "our DFT code", "energy_above_hull_meV_per_atom": 26, "magnetic_order": "none"}, "notes_on_the_results": {"notes": ["Part of In 5p lies far down, among the s bands, which pull its lower mark down to −12.6 eV, and can pull its centre too, which comes out at −5.26 eV, so neither is given as a value.", "Part of Sn 5p lies far down, among the s bands, which pull its lower mark down to −12.3 eV, and can pull its centre too, which comes out at −4.85 eV, so neither is given as a value.", "The highest energy at which K 3p holds most of the states is −13.37 eV, with no empty range between that and the next filled states."]}, "run_times": {"this_property": ["Our DFT code, r²SCAN+rVV10 single point with density of states (11 atoms, 100 k-points, 700-point k-mesh for the density of states): 60 s on 16 vCPUs (Intel Xeon)."]}}